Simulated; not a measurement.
{"formula": "RbIrF6", "space_group": "R-3m", "property": "Mössbauer parameters", "of": {"nucleus": "193Ir"}, "method": {"name": "r²SCAN", "program": "dft", "known_error": "These runs use the DFT code's usual PAW data, as the ground state did."}, "notes": ["The hyperfine field rests on the calculated magnetic order, leaves out its orbital and dipolar parts, which can be as large, and isn't given as a value. It has hardly been tested at this nucleus, and may be several times off.", "Spin–orbit coupling is left out, which can move the gradients at and beside Ir. In our tests it moved some heavy elements' by next to nothing, and Bi's in Bi₂Se₃ by over half.", "The gradients are those of the magnetic state, whose order, uneven filling of the orbitals or slight distortion can give a site a gradient or an asymmetry that the structure's symmetry forbids.", "The gradient at Ir depends on how its open d shell is filled, which spin–orbit coupling, left out here, can change. In our tests on four salts of Fe with nearly degenerate d orbitals, the splittings were mostly 1.6 to 3 times too large.", "The remaining notes are on the crystal's structure and ground state.", "The magnetic orders were compared without spin–orbit coupling, which is strong on Ir, and can change which is lowest.", "r²SCAN can choose the wrong magnetic order, or give one to a crystal that really has none."], "caution": "The crystal's structure or ground state is in some doubt; see the notes after the results.", "structure": {"cell": {"a": 7.763, "c": 7.515}, "sites": [["Rb", "3a", 0, 0, 0], ["Ir", "3b", 0, 0, 0.5], ["F", "18h", 0.1149, 0.8851, 0.6448]], "relaxed_in": "r²SCAN", "starting_structure": "a calculated one, made by putting other elements into a structure from the Materials Project or the Crystallography Open Database and relaxing it with the learned potential PET-OMat"}, "values": {"sites": {"Ir": {"isomer_shift_mm_per_s": -0.39, "quadrupole_splitting_mm_per_s": -7.73, "Vzz_1e21_V_per_m2": -50.1, "asymmetry": 0, "Vzz_axis": "along c", "contact_hyperfine_field_T": null}}}, "ground_state": {"method": "r²SCAN", "program": "dft", "energy_above_hull_meV_per_atom": 0, "magnetic_order": "antiferromagnetic"}, "notes_on_the_results": {"notes": ["The parameters are for atoms at rest. Velocities are for the γ ray of 73 keV. The splitting has the sign of eQVzz, for the ground level's tabulated quadrupole moment Q of +751 mb (Stone, IAEA, INDC(NDS)-0833, 2021).", "At Ir the calculation gives a contact hyperfine field of size 81.0 T.", "By Löwdin's projections in the DFT code, Ir's d orbitals hold 6.39 electrons, and dxy + dx²−y² − (dxz + dyz)/2 − dz² is −0.56, with z along the axis of Vzz. These counts move charge from anions to cations, so they compare only between sites with like neighbours, and to about 0.03 electron. A positive imbalance makes Vzz more positive, but uneven p orbitals, which aren't counted, often outweigh it.", "The isomer shift is against Ir metal, from the density at the nucleus by a straight line that is fitted to the measured shifts of 7 sites. So few sites make the known error itself unsure, and five of them are complex ions, which we calculated in salts of our own choice.", "The remaining notes are on the crystal's structure and ground state.", "Without a U, the gap in r²SCAN of a compound with moments on an open d shell can be several times too narrow.", "By the formula's charges, its Ir has four 5d electrons, and in an octahedron spin–orbit coupling usually leaves such an ion with no moment (J = 0). So the real crystal may well have no moments on Ir, and no order of them. In our tests K₂OsBr₆ and Ba₂YIrO₆ kept their moments even with the coupling, though both are really non-magnetic (Warzanowski et al., doi:10.1103/PhysRevB.108.125120, 2023; and Hammerath et al., arXiv:1707.06027, 2017)."]}, "run_times": {"this_property": ["r²SCAN single point with electric field gradients (16 atoms, 175 k-points, spin-polarised): 68 s on 4 vCPUs (Intel Xeon).", "r²SCAN single point (16 atoms, 175 k-points, spin-polarised): 8 s on 16 vCPUs (AMD EPYC).", "Together these used 6.7 vCPU-minutes."]}}